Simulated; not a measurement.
{"material": "monolayer phosphorene on Nb(110)", "family": "contacts to monolayer semiconductors", "design": {"channel": "phosphorene", "contact": "Nb", "face": null}, "system": "monolayer phosphorene on Nb(110)", "channel": "phosphorene", "contact": "Nb", "contact_structure": "bcc", "contact_face": "(110)", "method": "One unstrained sheet on a slab of the contact, relaxed in r²SCAN+rVV10 by our DFT code, with 0.1 eV of Gaussian smearing, from a structure that the learned potential PET-MAD had chosen and relaxed. The free sheet's HSE06 band edges, with spin–orbit shifts from r²SCAN in VASP, are placed by the electrostatic potential at the sheet's innermost atoms. The values are the cells' weighted mean.", "check_against_measurements": {"summary": "Against published spectra of 18 monolayers on clean conductors (such as those of Bruix et al.), hole barriers were 0.20 eV off (root mean square, and 0.64 at worst), and the change from one channel to another 0.13 eV off, while three monolayer transistors' electron barriers (Xing et al. and Liu et al.) were 0.16 to 0.63 eV under the calculated ones. The change from one contact to another is much less sure: in those spectra it was 0.23 eV off, no better than predicting no change (0.20), and in devices, mostly of thicker flakes that were calculated as one sheet, it was 0.34 eV off against 0.42, a gain that rests on one laboratory's series, with only 5 of 14 large calculated changes measured at half their size or more. One more measured contact gave no result, as its relaxation didn't settle. A later comparison, with one spectrum each of MoSSe, WSSe, PtTe₂, phosphorene, arsenene and PbI₂ (such as that of Sakano et al.), was worse: their hole barriers were 0.38 eV off (0.73 for phosphorene), and a change of channel 0.41 eV, against 0.73 for predicting none. Beyond those, only the dichalcogenides of Mo and W, PtSe₂, InSe and GaSe were compared. The other properties, the metallic compounds and most of the other contacts weren't.", "properties": {"electron barrier": {"bar": "missed, with an error of 0.23 eV in a change of contact in spectra, against 0.20 for predicting no change, though it met the bar in devices and, over all the spectra, for a change of channel", "least_change_taken_as_resolved": "0.45 eV"}, "hole barrier": {"bar": "missed, with an error of 0.23 eV in a change of contact in spectra, against 0.20 for predicting no change, though it met the bar in devices and, over all the spectra, for a change of channel", "least_change_taken_as_resolved": "0.45 eV"}}, "failed": {"a barrier's change between two contacts, against spectra": "an error in a change of 0.23 eV, against a bar of 0.40 and 0.20 for predicting no change, though it beat that against devices"}}, "limits": "This is an ideal, clean and static contact to an undoped sheet, unlike a metal that is evaporated straight onto one. The free sheet's edges are moved rigidly, which leaves out the contact's screening of the gap and the mixing of their states. Barriers read from transistors can be far lower. Only pure Fe, Co and Ni have spin, and no charge density wave is looked for, though a contact's free top layer can relax into one. The sheet can shift one thin slab's work function by up to about 0.3 eV.", "caution": "Some of these results are doubtful; see the notes after them.", "definitions": "The electron barrier is the sheet's conduction edge less the Fermi level, and the hole barrier the Fermi level less its valence edge. The spacing is between the two facing planes of atoms. The work of separation parts the two without letting either relax.", "free_sheet": {"structure": "black phosphorus", "lattice_A": [3.287, 4.587], "ionisation_energy_eV": 5.432, "electron_affinity_eV": 3.915}, "values": {"electron_barrier_eV": 0.336, "hole_barrier_eV": 1.181, "work_function_of_slab_underside_eV": 4.738, "vacuum_level_change_on_adding_sheet_eV": -0.892, "rigid_work_of_separation_J_per_m2": 5.085, "spacing_between_outer_planes_A": 1.761}, "cells": [{"contact_thickness": "4 planes", "contact_strains": [-0.0025, -0.0157], "area_A2": 30.15, "weight": 0.5, "values": {"electron_barrier_eV": 0.315, "hole_barrier_eV": 1.202, "work_function_of_slab_underside_eV": 4.759, "vacuum_level_change_on_adding_sheet_eV": -0.932, "rigid_work_of_separation_J_per_m2": 5.086, "spacing_between_outer_planes_A": 1.759}, "largest_force_eV_per_A": 0.038, "structure_from_learned_potential": {"cell_A": [[3.287, 4.587, 0.0], [-3.287, 4.587, 0.0], [0.0, 0.0, 25.017]], "symbols": ["P", "P", "P", "P", "P", "P", "P", "P", "Nb", "Nb", "Nb", "Nb", "Nb", "Nb", "Nb", "Nb", "Nb", "Nb", "Nb", "Nb", "Nb", "Nb", "Nb", "Nb"], "positions_A": [[1.653, 5.477, 18.017], [3.295, 6.982, 17.977], [3.289, 7.329, 15.8], [1.647, 9.657, 15.842], [1.653, 10.063, 18.017], [3.295, 11.568, 17.977], [3.289, 11.916, 15.8], [1.647, 14.243, 15.842], [1.647, 2.285, 14.064], [0.004, 0.004, 14.108], [0.004, 4.59, 14.108], [-1.64, 2.285, 14.064], [0.0, 6.88, 11.659], [-1.643, 4.586, 11.659], [1.643, 4.586, 11.659], [0.0, 2.293, 11.659], [-1.643, 2.293, 9.272], [0.0, 4.586, 9.272], [0.0, 0.0, 9.272], [1.643, 2.293, 9.272], [0.0, 2.293, 7.0], [1.643, 4.586, 7.0], [-1.643, 4.586, 7.0], [0.0, 6.88, 7.0]]}, "structure_after_dft": {"cell_A": [[3.287, 4.587, 0.0], [-3.287, 4.587, 0.0], [0.0, 0.0, 25.017]], "symbols": ["P", "P", "P", "P", "P", "P", "P", "P", "Nb", "Nb", "Nb", "Nb", "Nb", "Nb", "Nb", "Nb", "Nb", "Nb", "Nb", "Nb", "Nb", "Nb", "Nb", "Nb"], "positions_A": [[1.641, 5.214, 18.009], [3.284, 6.74, 17.976], [3.286, 7.017, 15.793], [1.642, 9.364, 15.855], [1.641, 9.8, 18.009], [3.284, 11.327, 17.976], [3.286, 11.603, 15.793], [1.642, 13.951, 15.855], [1.642, 2.307, 14.038], [-0.001, 0.024, 14.09], [-0.001, 4.61, 14.09], [-1.644, 2.307, 14.038], [0.0, 6.88, 11.67], [-1.643, 4.586, 11.67], [1.643, 4.586, 11.67], [0.0, 2.293, 11.67], [-1.643, 2.293, 9.332], [0.0, 4.586, 9.332], [0.0, 0.0, 9.332], [1.643, 2.293, 9.332], [0.0, 2.293, 7.02], [1.643, 4.586, 7.02], [-1.643, 4.586, 7.02], [0.0, 6.88, 7.02]]}}, {"contact_thickness": "5 planes", "contact_strains": [-0.0025, -0.0157], "area_A2": 30.15, "weight": 0.5, "values": {"electron_barrier_eV": 0.357, "hole_barrier_eV": 1.16, "work_function_of_slab_underside_eV": 4.717, "vacuum_level_change_on_adding_sheet_eV": -0.852, "rigid_work_of_separation_J_per_m2": 5.085, "spacing_between_outer_planes_A": 1.763}, "largest_force_eV_per_A": 0.035, "structure_from_learned_potential": {"cell_A": [[3.287, 4.587, 0.0], [-3.287, 4.587, 0.0], [0.0, 0.0, 27.404]], "symbols": ["P", "P", "P", "P", "P", "P", "P", "P", "Nb", "Nb", "Nb", "Nb", "Nb", "Nb", "Nb", "Nb", "Nb", "Nb", "Nb", "Nb", "Nb", "Nb", "Nb", "Nb", "Nb", "Nb", "Nb", "Nb"], "positions_A": [[0.009, 6.775, 20.375], [1.652, 8.28, 20.404], [1.646, 8.692, 18.232], [0.002, 11.016, 18.194], [0.009, 11.362, 20.375], [1.652, 12.867, 20.404], [1.646, 13.279, 18.232], [0.002, 15.603, 18.194], [1.646, 2.304, 16.454], [0.004, -0.001, 16.496], [0.004, 4.585, 16.496], [-1.64, 2.304, 16.454], [0.0, 6.88, 14.055], [-1.643, 4.586, 14.055], [1.643, 4.586, 14.055], [0.0, 2.293, 14.055], [-1.643, 2.293, 11.676], [0.0, 4.586, 11.676], [0.0, 0.0, 11.676], [1.643, 2.293, 11.676], [0.0, 2.293, 9.268], [1.643, 4.586, 9.268], [-1.643, 4.586, 9.268], [0.0, 6.88, 9.268], [1.643, 2.293, 7.0], [3.287, 4.586, 7.0], [0.0, 4.586, 7.0], [1.643, 6.88, 7.0]]}, "structure_after_dft": {"cell_A": [[3.287, 4.587, 0.0], [-3.287, 4.587, 0.0], [0.0, 0.0, 27.404]], "symbols": ["P", "P", "P", "P", "P", "P", "P", "P", "Nb", "Nb", "Nb", "Nb", "Nb", "Nb", "Nb", "Nb", "Nb", "Nb", "Nb", "Nb", "Nb", "Nb", "Nb", "Nb", "Nb", "Nb", "Nb", "Nb"], "positions_A": [[-0.005, 6.916, 20.323], [1.638, 8.445, 20.369], [1.64, 8.905, 18.222], [-0.004, 11.264, 18.134], [-0.005, 11.502, 20.323], [1.638, 13.032, 20.369], [1.64, 13.491, 18.222], [-0.004, 15.851, 18.134], [1.64, 2.275, 16.375], [-0.003, -0.034, 16.456], [-0.003, 4.552, 16.456], [-1.647, 2.276, 16.375], [0.0, 6.88, 14.035], [-1.643, 4.586, 14.035], [1.643, 4.586, 14.035], [0.0, 2.293, 14.035], [-1.643, 2.293, 11.722], [0.0, 4.586, 11.722], [0.0, 0.0, 11.722], [1.643, 2.293, 11.722], [0.0, 2.293, 9.337], [1.643, 4.586, 9.337], [-1.643, 4.586, 9.337], [0.0, 6.88, 9.337], [1.643, 2.293, 7.089], [3.287, 4.586, 7.089], [0.0, 4.586, 7.089], [1.643, 6.88, 7.089]]}}], "notes_on_the_results": {"notes": ["in the slab's own method the sheet's conduction edge lies at +0.07 eV from the Fermi level, so with 0.1 eV of smearing electrons enter that band and hold the Fermi level there; the electron barrier uses HSE06's edge with its spin–orbit shift, which lies at +0.26 eV from that one", "a bond in the sheet has changed by over 10%, so the barriers only say where the free sheet's edges would lie"]}, "run_times": ["starting structure from the learned potential PET-MAD, 2 runs (24 to 28 atoms): 33 to 35 s each on 16 vCPUs (AMD EPYC).", "r²SCAN+rVV10 relaxation in our DFT code, 2 runs (24 to 28 atoms): 95 to 106 s each on 16 vCPUs (Intel Xeon).", "r²SCAN+rVV10 single point in our DFT code, 2 runs (24 to 28 atoms): 60 to 61 s each on 16 vCPUs (AMD EPYC, Intel Xeon).", "r²SCAN+rVV10 single points on the whole and its two parts in our DFT code, 2 runs (24 to 28 atoms): 37 to 51 s each on 16 vCPUs (AMD EPYC)."]}